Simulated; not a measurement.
{"material": "amorphous Nd₁O₀.₉₁N₀.₃₉ on 4H-SiC", "family": "amorphous insulators on GaN and silicon carbide", "design": {"channel": "4H-SiC", "host": "Nd", "guest": null, "share": 0.4, "nitrogen": 0.3}, "what": "one periodic stack of amorphous Nd₁O₀.₉₁N₀.₃₉ and 4H-SiC(0001), with two interfaces", "formula": "Nd38C120H24N18O42Si120", "method": "Quenched from the melt with the learned potential PET-MAD, and partly relaxed in r²SCAN (our DFT code) with the channel's inner planes held. The barriers use this stack's line-up, HSE06 edges for the channel, and dielectric-dependent PBE0 edges for the vibrating glass. The channel is two mirrored halves, whose backs are capped with hydrogen and face each other across a gap.", "check_against_measurements": {"summary": "Barriers for holes were compared with 18 photoemission values from three groups, mostly of simple oxides on GaN. A change of insulator within one group's values was 0.63 eV off, against 1.03 eV for predicting no change, but among the metal oxides alone it was hardly better than predicting no change. Barriers for electrons failed the same check (1.6 eV off, no better than no change), and oxynitrides, the interface's own dipole and the other properties are unchecked.", "properties": {"barrier for holes": {"bar": "missed, with an error in a change of 0.63 eV, where 0.5 was allowed and predicting no change gives 1.03", "least_change_taken_as_resolved": "0.65 eV"}}, "failed": {"barrier for electrons": "an error in a change of 1.63 eV, against a bar of 0.50 and 1.60 for predicting no change"}}, "known_limit": "Against 12 measured cases on GaN and SiC, ten of this method's conduction edges were within about 0.8 eV, as often high as low. MgO's was about 3 eV too low, and that of an oxide of Al and Ti 1.5 eV too high. So a change in the barrier for electrons between insulators was no better than predicting none. Where our DFT code holds a lanthanide's 4f shell in the core, it uses pslibrary's PAW files with an added f projector. That projector was set by agreement with VASP, so a repeat in VASP isn't wholly independent.", "caveats": ["The learned potential treated Nd as La. DFT has Nd with its 4f shell in the core, so the edges leave out any 4f levels.", "By our own rule, a cell is partly crystallised if its cations' strongest Bragg peak is over half a perfect crystal's. Glassy ones have 0.15 to 0.4 of it, and some lie between.", "The hybrid's gaps of these glasses can miss those of real films by about 2 eV either way. Silica's is 9.9 eV against a measured 8.9 (Afanas'ev and Stesmans, 2000), and MgO's barriers on GaN are 2.3 eV for holes and 0.1 for electrons, against a measured 1.2 and 2.8 (Supardan and colleagues, 2019)."], "quench_ps": 13.8, "partly_crystallised": false, "strongest_bragg_peak_of_the_cations": 0.498, "barriers_ev": {"electrons": -0.685, "holes": 0.365}, "r2scan_gap_at_one_k_point_ev": 1.372, "largest_force_left_ev_angstrom": 0.249, "structure_from_learned_potential": {"lattice_angstrom": [[9.228, 5.328, 0.0], [-9.228, 5.328, 0.0], [0.0, 0.0, 48.45]], "sites_fractional": [["Si", 0.9772, 0.4786, 0.5618], ["Si", 0.1685, 0.842, 0.5675], ["Si", 0.9992, 0.004, 0.5683], ["Si", 0.1622, 0.3344, 0.5653], ["Si", 0.3304, 0.6654, 0.5684], ["Si", 0.3398, 0.1775, 0.5691], ["Si", 0.5137, 0.508, 0.5679], ["Si", 0.6638, 0.8383, 0.5659], ["Si", 0.5025, 0.0072, 0.5663], ["Si", 0.6891, 0.3368, 0.5629], ["Si", 0.8421, 0.6663, 0.5664], ["Si", 0.8335, 0.1901, 0.5629], ["C", 0.158, 0.6616, 0.5562], ["C", 0.3349, 0.0059, 0.5542], ["C", 0.168, 0.1692, 0.5543], ["C", 0.3379, 0.5014, 0.5551], ["C", 0.4941, 0.8338, 0.5536], ["C", 0.5119, 0.3391, 0.555], ["C", 0.6739, 0.6743, 0.5536], ["C", 0.8337, 0.0108, 0.5553], ["C", 0.6621, 0.1639, 0.5496], ["C", 0.8333, 0.5059, 0.5486], ["C", 0.0023, 0.8399, 0.5538], ["C", 0.0052, 0.3346, 0.5487], ["Si", 0.1649, 0.6658, 0.5146], ["Si", 0.3332, 0.0014, 0.5146], ["Si", 0.1668, 0.1664, 0.5146], ["Si", 0.3348, 0.5006, 0.5147], ["Si", 0.4984, 0.8329, 0.5142], ["Si", 0.5022, 0.3343, 0.5145], ["Si", 0.6678, 0.6676, 0.5143], ["Si", 0.8338, 0.0023, 0.5144], ["Si", 0.6652, 0.1655, 0.512], ["Si", 0.8329, 0.5012, 0.5115], ["Si", 0.0006, 0.835, 0.5144], ["Si", 0.001, 0.3331, 0.5114], ["C", 0.1667, 0.5, 0.5008], ["C", 0.3333, 0.8333, 0.5008], ["C", 0.1667, 1.0, 0.5008], ["C", 0.3333, 0.3333, 0.5008], ["C", 0.5, 0.6667, 0.5008], ["C", 0.5, 0.1667, 0.5008], ["C", 0.6667, 0.5, 0.5008], ["C", 0.8333, 0.8333, 0.5008], ["C", 0.6667, 1.0, 0.5008], ["C", 0.8333, 0.3333, 0.5008], ["C", 0.0, 0.6667, 0.5008], ["C", 0.0, 0.1667, 0.5008], ["Si", 0.1667, 0.5, 0.4617], ["Si", 0.3333, 0.8333, 0.4617], ["Si", 0.1667, 1.0, 0.4617], ["Si", 0.3333, 0.3333, 0.4617], ["Si", 0.5, 0.6667, 0.4617], ["Si", 0.5, 0.1667, 0.4617], ["Si", 0.6667, 0.5, 0.4617], ["Si", 0.8333, 0.8333, 0.4617], ["Si", 0.6667, 1.0, 0.4617], ["Si", 0.8333, 0.3333, 0.4617], ["Si", 0.0, 0.6667, 0.4617], ["Si", 0.0, 0.1667, 0.4617], ["C", 0.1667, 0.6667, 0.4487], ["C", 0.3333, 0.0, 0.4487], ["C", 0.1667, 0.1667, 0.4487], ["C", 0.3333, 0.5, 0.4487], ["C", 0.5, 0.8333, 0.4487], ["C", 0.5, 0.3333, 0.4487], ["C", 0.6667, 0.6667, 0.4487], ["C", 0.8333, 0.0, 0.4487], ["C", 0.6667, 0.1667, 0.4487], ["C", 0.8333, 0.5, 0.4487], ["C", 0.0, 0.8333, 0.4487], ["C", 0.0, 0.3333, 0.4487], ["Si", 0.1667, 0.6667, 0.4097], ["Si", 0.3333, 0.0, 0.4097], ["Si", 0.1667, 0.1667, 0.4097], ["Si", 0.3333, 0.5, 0.4097], ["Si", 0.5, 0.8333, 0.4097], ["Si", 0.5, 0.3333, 0.4097], ["Si", 0.6667, 0.6667, 0.4097], ["Si", 0.8333, 0.0, 0.4097], ["Si", 0.6667, 0.1667, 0.4097], ["Si", 0.8333, 0.5, 0.4097], ["Si", 0.0, 0.8333, 0.4097], ["Si", 0.0, 0.3333, 0.4097], ["C", 1.0, 0.5, 0.3968], ["C", 0.1667, 0.8333, 0.3968], ["C", 0.0, 0.0, 0.3968], ["C", 0.1667, 0.3333, 0.3968], ["C", 0.3333, 0.6667, 0.3968], ["C", 0.3333, 0.1667, 0.3968], ["C", 0.5, 0.5, 0.3968], ["C", 0.6667, 0.8333, 0.3968], ["C", 0.5, 1.0, 0.3968], ["C", 0.6667, 0.3333, 0.3968], ["C", 0.8333, 0.6667, 0.3968], ["C", 0.8333, 0.1667, 0.3968], ["Si", 1.0, 0.5, 0.3577], ["Si", 0.1667, 0.8333, 0.3577], ["Si", 0.0, 0.0, 0.3577], ["Si", 0.1667, 0.3333, 0.3577], ["Si", 0.3333, 0.6667, 0.3577], ["Si", 0.3333, 0.1667, 0.3577], ["Si", 0.5, 0.5, 0.3577], ["Si", 0.6667, 0.8333, 0.3577], ["Si", 0.5, 1.0, 0.3577], ["Si", 0.6667, 0.3333, 0.3577], ["Si", 0.8333, 0.6667, 0.3577], ["Si", 0.8333, 0.1667, 0.3577], ["C", 0.1667, 0.6667, 0.3447], ["C", 0.3333, 0.0, 0.3447], ["C", 0.1667, 0.1667, 0.3447], ["C", 0.3333, 0.5, 0.3447], ["C", 0.5, 0.8333, 0.3447], ["C", 0.5, 0.3333, 0.3447], ["C", 0.6667, 0.6667, 0.3447], ["C", 0.8333, 0.0, 0.3447], ["C", 0.6667, 0.1667, 0.3447], ["C", 0.8333, 0.5, 0.3447], ["C", 0.0, 0.8333, 0.3447], ["C", 0.0, 0.3333, 0.3447], ["H", 0.1667, 0.6667, 0.3226], ["H", 0.3333, 0.0, 0.3226], ["H", 0.1667, 0.1667, 0.3226], ["H", 0.3333, 0.5, 0.3226], ["H", 0.5, 0.8333, 0.3226], ["H", 0.5, 0.3333, 0.3226], ["H", 0.6667, 0.6667, 0.3226], ["H", 0.8333, 0.0, 0.3226], ["H", 0.6667, 0.1667, 0.3226], ["H", 0.8333, 0.5, 0.3226], ["H", 0.0, 0.8333, 0.3226], ["H", 0.0, 0.3333, 0.3226], ["Si", 0.0079, 0.5003, 0.9993], ["Si", 0.1644, 0.8316, 0.9991], ["Si", 0.9997, 0.9965, 0.9998], ["Si", 0.1587, 0.3223, 0.9999], ["Si", 0.3339, 0.6709, 0.9998], ["Si", 0.3357, 0.1684, 0.9981], ["Si", 0.4982, 0.5038, 0.9983], ["Si", 0.6674, 0.8414, 0.9958], ["Si", 0.4986, 0.0061, 0.9998], ["Si", 0.6709, 0.3371, 0.0113], ["Si", 0.8289, 0.6626, 0.9968], ["Si", 0.8313, 0.1762, 0.0002], ["C", 0.1677, 0.6682, 0.0131], ["C", 0.331, 0.0007, 0.0126], ["C", 0.1678, 0.1631, 0.013], ["C", 0.3291, 0.4977, 0.0115], ["C", 0.5014, 0.8382, 0.0119], ["C", 0.5016, 0.338, 0.013], ["C", 0.6652, 0.6703, 0.011], ["C", 0.8341, 0.0055, 0.0113], ["C", 0.6644, 0.166, 0.0151], ["C", 0.8406, 0.5035, 0.013], ["C", 0.9958, 0.8284, 0.0122], ["C", 0.0002, 0.334, 0.0137], ["Si", 0.1671, 0.6671, 0.0518], ["Si", 0.3321, 0.9995, 0.0515], ["Si", 0.1667, 0.1654, 0.0518], ["Si", 0.3327, 0.4999, 0.0513], ["Si", 0.5004, 0.834, 0.0512], ["Si", 0.499, 0.3342, 0.0527], ["Si", 0.6667, 0.6684, 0.0506], ["Si", 0.8333, 0.0005, 0.051], ["Si", 0.6662, 0.1651, 0.0536], ["Si", 0.8361, 0.5023, 0.0527], ["Si", 0.9989, 0.8324, 0.0513], ["Si", 0.0005, 0.3335, 0.0522], ["C", 0.1667, 0.5, 0.0648], ["C", 0.3333, 0.8333, 0.0648], ["C", 0.1667, 1.0, 0.0648], ["C", 0.3333, 0.3333, 0.0648], ["C", 0.5, 0.6667, 0.0648], ["C", 0.5, 0.1667, 0.0648], ["C", 0.6667, 0.5, 0.0648], ["C", 0.8333, 0.8333, 0.0648], ["C", 0.6667, 1.0, 0.0648], ["C", 0.8333, 0.3333, 0.0648], ["C", 0.0, 0.6667, 0.0648], ["C", 0.0, 0.1667, 0.0648], ["Si", 0.1667, 0.5, 0.1039], ["Si", 0.3333, 0.8333, 0.1039], ["Si", 0.1667, 1.0, 0.1039], ["Si", 0.3333, 0.3333, 0.1039], ["Si", 0.5, 0.6667, 0.1039], ["Si", 0.5, 0.1667, 0.1039], ["Si", 0.6667, 0.5, 0.1039], ["Si", 0.8333, 0.8333, 0.1039], ["Si", 0.6667, 1.0, 0.1039], ["Si", 0.8333, 0.3333, 0.1039], ["Si", 0.0, 0.6667, 0.1039], ["Si", 0.0, 0.1667, 0.1039], ["C", 0.1667, 0.6667, 0.117], ["C", 0.3333, 0.0, 0.117], ["C", 0.1667, 0.1667, 0.117], ["C", 0.3333, 0.5, 0.117], ["C", 0.5, 0.8333, 0.117], ["C", 0.5, 0.3333, 0.117], ["C", 0.6667, 0.6667, 0.117], ["C", 0.8333, 0.0, 0.117], ["C", 0.6667, 0.1667, 0.117], ["C", 0.8333, 0.5, 0.117], ["C", 0.0, 0.8333, 0.117], ["C", 0.0, 0.3333, 0.117], ["Si", 0.1667, 0.6667, 0.1559], ["Si", 0.3333, 0.0, 0.1559], ["Si", 0.1667, 0.1667, 0.1559], ["Si", 0.3333, 0.5, 0.1559], ["Si", 0.5, 0.8333, 0.1559], ["Si", 0.5, 0.3333, 0.1559], ["Si", 0.6667, 0.6667, 0.1559], ["Si", 0.8333, 0.0, 0.1559], ["Si", 0.6667, 0.1667, 0.1559], ["Si", 0.8333, 0.5, 0.1559], ["Si", 0.0, 0.8333, 0.1559], ["Si", 0.0, 0.3333, 0.1559], ["C", 1.0, 0.5, 0.1688], ["C", 0.1667, 0.8333, 0.1688], ["C", 0.0, 0.0, 0.1688], ["C", 0.1667, 0.3333, 0.1688], ["C", 0.3333, 0.6667, 0.1688], ["C", 0.3333, 0.1667, 0.1688], ["C", 0.5, 0.5, 0.1688], ["C", 0.6667, 0.8333, 0.1688], ["C", 0.5, 1.0, 0.1688], ["C", 0.6667, 0.3333, 0.1688], ["C", 0.8333, 0.6667, 0.1688], ["C", 0.8333, 0.1667, 0.1688], ["Si", 1.0, 0.5, 0.2079], ["Si", 0.1667, 0.8333, 0.2079], ["Si", 0.0, 0.0, 0.2079], ["Si", 0.1667, 0.3333, 0.2079], ["Si", 0.3333, 0.6667, 0.2079], ["Si", 0.3333, 0.1667, 0.2079], ["Si", 0.5, 0.5, 0.2079], ["Si", 0.6667, 0.8333, 0.2079], ["Si", 0.5, 1.0, 0.2079], ["Si", 0.6667, 0.3333, 0.2079], ["Si", 0.8333, 0.6667, 0.2079], ["Si", 0.8333, 0.1667, 0.2079], ["C", 0.1667, 0.6667, 0.2209], ["C", 0.3333, 0.0, 0.2209], ["C", 0.1667, 0.1667, 0.2209], ["C", 0.3333, 0.5, 0.2209], ["C", 0.5, 0.8333, 0.2209], ["C", 0.5, 0.3333, 0.2209], ["C", 0.6667, 0.6667, 0.2209], ["C", 0.8333, 0.0, 0.2209], ["C", 0.6667, 0.1667, 0.2209], ["C", 0.8333, 0.5, 0.2209], ["C", 0.0, 0.8333, 0.2209], ["C", 0.0, 0.3333, 0.2209], ["H", 0.1667, 0.6667, 0.243], ["H", 0.3333, 0.0, 0.243], ["H", 0.1667, 0.1667, 0.243], ["H", 0.3333, 0.5, 0.243], ["H", 0.5, 0.8333, 0.243], ["H", 0.5, 0.3333, 0.243], ["H", 0.6667, 0.6667, 0.243], ["H", 0.8333, 0.0, 0.243], ["H", 0.6667, 0.1667, 0.243], ["H", 0.8333, 0.5, 0.243], ["H", 0.0, 0.8333, 0.243], ["H", 0.0, 0.3333, 0.243], ["N", 0.7461, 0.9506, 0.6529], ["O", 0.3343, 0.6773, 0.966], ["Nd", 0.5049, 0.7215, 0.7485], ["O", 0.5776, 0.9988, 0.7206], ["N", 0.7365, 0.5493, 0.66], ["O", 0.2986, 0.5316, 0.7204], ["N", 0.2875, 0.1259, 0.7233], ["O", 0.9682, 0.8828, 0.7698], ["O", 0.0394, 0.3993, 0.9027], ["Nd", 0.7708, 0.9784, 0.6993], ["Nd", 0.6092, 0.3397, 0.6286], ["Nd", 0.2332, 0.708, 0.8642], ["N", 0.1734, 0.8288, 0.9016], ["O", 0.5119, 0.0378, 0.9667], ["Nd", 0.261, 0.6782, 0.6879], ["Nd", 0.0267, 0.7749, 0.8087], ["N", 0.8615, 0.6358, 0.6002], ["O", 0.7914, 0.7651, 0.8896], ["Nd", 0.1938, 0.2558, 0.6971], ["O", 0.0051, 0.0271, 0.703], ["O", 0.0653, 0.0931, 0.9024], ["Nd", 0.469, 0.8706, 0.9336], ["Nd", 0.7098, 0.5366, 0.8655], ["O", 0.9562, 0.6198, 0.8488], ["Nd", 0.604, 0.3262, 0.9528], ["N", 0.254, 0.8908, 0.8332], ["O", 0.1088, 0.2128, 0.6511], ["Nd", 0.6557, 0.6693, 0.9328], ["O", 0.8635, 0.8589, 0.8315], ["Nd", 0.4226, 0.1851, 0.8348], ["O", 0.3342, 0.9098, 0.6645], ["O", 0.4906, 0.491, 0.9643], ["N", 0.3487, 0.2027, 0.6041], ["Nd", 0.8935, 0.0277, 0.7966], ["N", 0.4083, 0.293, 0.6658], ["O", 0.6546, 0.8403, 0.5994], ["Nd", 0.7877, 0.2694, 0.8895], ["O", 0.3196, 0.6608, 0.6027], ["O", 0.3186, 0.677, 0.7801], ["O", 0.0259, 0.5007, 0.9659], ["O", 0.1753, 0.1296, 0.8415], ["O", 0.6996, 0.7415, 0.7205], ["Nd", 0.7113, 0.1882, 0.7546], ["N", 0.6438, 0.3766, 0.7275], ["O", 0.6704, 0.9558, 0.7782], ["N", 0.9339, 0.5536, 0.7833], ["O", 0.5348, 0.5204, 0.6021], ["Nd", 0.1193, 0.2761, 0.8662], ["Nd", 0.4749, 0.1295, 0.6932], ["Nd", 0.4043, 0.5586, 0.8172], ["Nd", 0.8828, 0.0786, 0.9397], ["O", 0.1228, 0.3356, 0.5981], ["O", 0.4318, 0.6339, 0.6606], ["Nd", 0.2055, 0.0442, 0.634], ["Nd", 0.9075, 0.3934, 0.8213], ["Nd", 0.8545, 0.4372, 0.6902], ["Nd", 0.3194, 0.4321, 0.6288], ["Nd", 0.0495, 0.9084, 0.8703], ["Nd", 0.7599, 0.7395, 0.6281], ["Nd", 0.9853, 0.6259, 0.9324], ["Nd", 0.4418, 0.9073, 0.803], ["N", 0.3614, 0.1885, 0.9635], ["N", 0.5369, 0.5488, 0.7736], ["O", 0.6863, 0.31, 0.8506], ["N", 0.6698, 0.8581, 0.9603], ["O", 0.9887, 0.9991, 0.6029], ["O", 0.1605, 0.8259, 0.9654], ["Nd", 0.0846, 0.4983, 0.7543], ["N", 0.5082, 0.1668, 0.7899], ["N", 0.8372, 0.336, 0.5887], ["O", 0.0699, 0.6575, 0.7184], ["O", 0.9322, 0.2637, 0.7838], ["O", 0.472, 0.424, 0.8455], ["O", 0.532, 0.0373, 0.5994], ["Nd", 0.7017, 0.898, 0.864], ["O", 0.1315, 0.2925, 0.9667], ["N", 0.8134, 0.6274, 0.9624], ["O", 0.4311, 0.6575, 0.9113], ["Nd", 0.232, 0.4781, 0.9372], ["O", 0.684, 0.0268, 0.905], ["Nd", 0.563, 0.5286, 0.6895], ["Nd", 0.9037, 0.151, 0.6275], ["Nd", 0.0537, 0.6082, 0.6178], ["O", 0.1615, 0.4756, 0.8379], ["O", 0.8784, 0.1603, 0.8495], ["Nd", 0.7637, 0.6017, 0.7559], ["O", 0.8164, 0.2021, 0.9674], ["O", 0.001, 0.9881, 0.966], ["O", 0.0726, 0.5244, 0.6603], ["O", 0.1759, 0.8492, 0.6017], ["O", 0.9122, 0.3023, 0.7227], ["N", 0.7185, 0.429, 0.9101], ["Nd", 0.0834, 0.9021, 0.7275], ["Nd", 0.5052, 0.8728, 0.6332], ["N", 0.4814, 0.7799, 0.8404], ["Nd", 0.1904, 0.018, 0.9365], ["Nd", 0.4321, 0.287, 0.7596], ["O", 0.6924, 0.2383, 0.662]]}, "structure_after_r2scan": {"lattice_angstrom": [[9.228, 5.328, 0.0], [-9.228, 5.328, 0.0], [0.0, 0.0, 48.45]], "sites_fractional": [["Si", 0.9773, 0.477, 0.5611], ["Si", 0.1675, 0.8369, 0.568], ["Si", 0.0003, 0.0004, 0.5676], ["Si", 0.1592, 0.3307, 0.5655], ["Si", 0.3285, 0.6614, 0.5686], ["Si", 0.3368, 0.1731, 0.5691], ["Si", 0.5082, 0.5036, 0.5681], ["Si", 0.665, 0.8364, 0.5666], ["Si", 0.5019, 0.0037, 0.5674], ["Si", 0.6892, 0.3359, 0.5634], ["Si", 0.8409, 0.6647, 0.5669], ["Si", 0.8338, 0.1882, 0.563], ["C", 0.1583, 0.6596, 0.5559], ["C", 0.3343, 0.0026, 0.5547], ["C", 0.1673, 0.1672, 0.5539], ["C", 0.335, 0.4982, 0.5549], ["C", 0.4947, 0.8314, 0.5543], ["C", 0.5096, 0.3364, 0.5554], ["C", 0.6715, 0.6706, 0.5542], ["C", 0.8341, 0.008, 0.5552], ["C", 0.6607, 0.1615, 0.5503], ["C", 0.8325, 0.5047, 0.5487], ["C", 0.0022, 0.8363, 0.5536], ["C", 0.004, 0.3321, 0.5485], ["Si", 0.1645, 0.665, 0.5146], ["Si", 0.3331, 0.0007, 0.5149], ["Si", 0.1668, 0.1661, 0.5146], ["Si", 0.3342, 0.4999, 0.5148], ["Si", 0.4983, 0.8325, 0.5147], ["Si", 0.5024, 0.3337, 0.5147], ["Si", 0.6674, 0.6672, 0.5146], ["Si", 0.8338, 0.0024, 0.5145], ["Si", 0.6647, 0.1649, 0.5125], ["Si", 0.8327, 0.5014, 0.5116], ["Si", 0.0007, 0.8342, 0.5145], ["Si", 0.0009, 0.3328, 0.5114], ["C", 0.1667, 0.5, 0.5008], ["C", 0.3333, 0.8333, 0.5008], ["C", 0.1667, 1.0, 0.5008], ["C", 0.3333, 0.3333, 0.5008], ["C", 0.5, 0.6667, 0.5008], ["C", 0.5, 0.1667, 0.5008], ["C", 0.6667, 0.5, 0.5008], ["C", 0.8333, 0.8333, 0.5008], ["C", 0.6667, 1.0, 0.5008], ["C", 0.8333, 0.3333, 0.5008], ["C", 0.0, 0.6667, 0.5008], ["C", 0.0, 0.1667, 0.5008], ["Si", 0.1667, 0.5, 0.4617], ["Si", 0.3333, 0.8333, 0.4617], ["Si", 0.1667, 1.0, 0.4617], ["Si", 0.3333, 0.3333, 0.4617], ["Si", 0.5, 0.6667, 0.4617], ["Si", 0.5, 0.1667, 0.4617], ["Si", 0.6667, 0.5, 0.4617], ["Si", 0.8333, 0.8333, 0.4617], ["Si", 0.6667, 1.0, 0.4617], ["Si", 0.8333, 0.3333, 0.4617], ["Si", 0.0, 0.6667, 0.4617], ["Si", 0.0, 0.1667, 0.4617], ["C", 0.1667, 0.6667, 0.4487], ["C", 0.3333, 0.0, 0.4487], ["C", 0.1667, 0.1667, 0.4487], ["C", 0.3333, 0.5, 0.4487], ["C", 0.5, 0.8333, 0.4487], ["C", 0.5, 0.3333, 0.4487], ["C", 0.6667, 0.6667, 0.4487], ["C", 0.8333, 0.0, 0.4487], ["C", 0.6667, 0.1667, 0.4487], ["C", 0.8333, 0.5, 0.4487], ["C", 0.0, 0.8333, 0.4487], ["C", 0.0, 0.3333, 0.4487], ["Si", 0.1667, 0.6667, 0.4097], ["Si", 0.3333, 0.0, 0.4097], ["Si", 0.1667, 0.1667, 0.4097], ["Si", 0.3333, 0.5, 0.4097], ["Si", 0.5, 0.8333, 0.4097], ["Si", 0.5, 0.3333, 0.4097], ["Si", 0.6667, 0.6667, 0.4097], ["Si", 0.8333, 0.0, 0.4097], ["Si", 0.6667, 0.1667, 0.4097], ["Si", 0.8333, 0.5, 0.4097], ["Si", 0.0, 0.8333, 0.4097], ["Si", 0.0, 0.3333, 0.4097], ["C", 1.0, 0.5, 0.3968], ["C", 0.1667, 0.8333, 0.3968], ["C", 0.0, 0.0, 0.3968], ["C", 0.1667, 0.3333, 0.3968], ["C", 0.3333, 0.6667, 0.3968], ["C", 0.3333, 0.1667, 0.3968], ["C", 0.5, 0.5, 0.3968], ["C", 0.6667, 0.8333, 0.3968], ["C", 0.5, 1.0, 0.3968], ["C", 0.6667, 0.3333, 0.3968], ["C", 0.8333, 0.6667, 0.3968], ["C", 0.8333, 0.1667, 0.3968], ["Si", 1.0, 0.5, 0.3577], ["Si", 0.1667, 0.8333, 0.3577], ["Si", 0.0, 0.0, 0.3577], ["Si", 0.1667, 0.3333, 0.3577], ["Si", 0.3333, 0.6667, 0.3577], ["Si", 0.3333, 0.1667, 0.3577], ["Si", 0.5, 0.5, 0.3577], ["Si", 0.6667, 0.8333, 0.3577], ["Si", 0.5, 1.0, 0.3577], ["Si", 0.6667, 0.3333, 0.3577], ["Si", 0.8333, 0.6667, 0.3577], ["Si", 0.8333, 0.1667, 0.3577], ["C", 0.1667, 0.6667, 0.3447], ["C", 0.3333, 0.0, 0.3447], ["C", 0.1667, 0.1667, 0.3447], ["C", 0.3333, 0.5, 0.3447], ["C", 0.5, 0.8333, 0.3447], ["C", 0.5, 0.3333, 0.3447], ["C", 0.6667, 0.6667, 0.3447], ["C", 0.8333, 0.0, 0.3447], ["C", 0.6667, 0.1667, 0.3447], ["C", 0.8333, 0.5, 0.3447], ["C", 0.0, 0.8333, 0.3447], ["C", 0.0, 0.3333, 0.3447], ["H", 0.1667, 0.6667, 0.3226], ["H", 0.3333, 0.0, 0.3226], ["H", 0.1667, 0.1667, 0.3226], ["H", 0.3333, 0.5, 0.3226], ["H", 0.5, 0.8333, 0.3226], ["H", 0.5, 0.3333, 0.3226], ["H", 0.6667, 0.6667, 0.3226], ["H", 0.8333, 0.0, 0.3226], ["H", 0.6667, 0.1667, 0.3226], ["H", 0.8333, 0.5, 0.3226], ["H", 0.0, 0.8333, 0.3226], ["H", 0.0, 0.3333, 0.3226], ["Si", 0.0093, 0.4983, 0.9995], ["Si", 0.1615, 0.8281, 0.9994], ["Si", 0.0016, 0.9957, 0.9996], ["Si", 0.1574, 0.3203, 0.9999], ["Si", 0.3335, 0.6701, 0.9996], ["Si", 0.3368, 0.1678, 0.9971], ["Si", 0.4957, 0.5022, 0.9979], ["Si", 0.6696, 0.8391, 0.9956], ["Si", 0.4961, 0.0021, 0.9994], ["Si", 0.6692, 0.3363, 0.0121], ["Si", 0.8274, 0.6581, 0.9971], ["Si", 0.8301, 0.1752, 0.9996], ["C", 0.1676, 0.6671, 0.0133], ["C", 0.3294, 0.9983, 0.0122], ["C", 0.1688, 0.1625, 0.0128], ["C", 0.3277, 0.4966, 0.0115], ["C", 0.5025, 0.8366, 0.0116], ["C", 0.5006, 0.3371, 0.0126], ["C", 0.6647, 0.6679, 0.0108], ["C", 0.835, 0.0048, 0.0108], ["C", 0.6624, 0.1648, 0.0146], ["C", 0.8402, 0.5007, 0.0131], ["C", 0.9942, 0.8267, 0.0123], ["C", 0.9989, 0.3315, 0.0137], ["Si", 0.1673, 0.6668, 0.0518], ["Si", 0.3314, 0.9989, 0.0512], ["Si", 0.1669, 0.165, 0.0515], ["Si", 0.3324, 0.4998, 0.0511], ["Si", 0.5004, 0.8336, 0.051], ["Si", 0.4981, 0.3336, 0.0526], ["Si", 0.6664, 0.6681, 0.0505], ["Si", 0.8338, 0.0007, 0.0507], ["Si", 0.6659, 0.1646, 0.0535], ["Si", 0.8364, 0.5019, 0.0529], ["Si", 0.9984, 0.8321, 0.0512], ["Si", 0.0004, 0.333, 0.052], ["C", 0.1667, 0.5, 0.0648], ["C", 0.3333, 0.8333, 0.0648], ["C", 0.1667, 1.0, 0.0648], ["C", 0.3333, 0.3333, 0.0648], ["C", 0.5, 0.6667, 0.0648], ["C", 0.5, 0.1667, 0.0648], ["C", 0.6667, 0.5, 0.0648], ["C", 0.8333, 0.8333, 0.0648], ["C", 0.6667, 1.0, 0.0648], ["C", 0.8333, 0.3333, 0.0648], ["C", 0.0, 0.6667, 0.0648], ["C", 0.0, 0.1667, 0.0648], ["Si", 0.1667, 0.5, 0.1039], ["Si", 0.3333, 0.8333, 0.1039], ["Si", 0.1667, 1.0, 0.1039], ["Si", 0.3333, 0.3333, 0.1039], ["Si", 0.5, 0.6667, 0.1039], ["Si", 0.5, 0.1667, 0.1039], ["Si", 0.6667, 0.5, 0.1039], ["Si", 0.8333, 0.8333, 0.1039], ["Si", 0.6667, 1.0, 0.1039], ["Si", 0.8333, 0.3333, 0.1039], ["Si", 0.0, 0.6667, 0.1039], ["Si", 0.0, 0.1667, 0.1039], ["C", 0.1667, 0.6667, 0.117], ["C", 0.3333, 0.0, 0.117], ["C", 0.1667, 0.1667, 0.117], ["C", 0.3333, 0.5, 0.117], ["C", 0.5, 0.8333, 0.117], ["C", 0.5, 0.3333, 0.117], ["C", 0.6667, 0.6667, 0.117], ["C", 0.8333, 0.0, 0.117], ["C", 0.6667, 0.1667, 0.117], ["C", 0.8333, 0.5, 0.117], ["C", 0.0, 0.8333, 0.117], ["C", 0.0, 0.3333, 0.117], ["Si", 0.1667, 0.6667, 0.1559], ["Si", 0.3333, 0.0, 0.1559], ["Si", 0.1667, 0.1667, 0.1559], ["Si", 0.3333, 0.5, 0.1559], ["Si", 0.5, 0.8333, 0.1559], ["Si", 0.5, 0.3333, 0.1559], ["Si", 0.6667, 0.6667, 0.1559], ["Si", 0.8333, 0.0, 0.1559], ["Si", 0.6667, 0.1667, 0.1559], ["Si", 0.8333, 0.5, 0.1559], ["Si", 0.0, 0.8333, 0.1559], ["Si", 0.0, 0.3333, 0.1559], ["C", 1.0, 0.5, 0.1688], ["C", 0.1667, 0.8333, 0.1688], ["C", 0.0, 0.0, 0.1688], ["C", 0.1667, 0.3333, 0.1688], ["C", 0.3333, 0.6667, 0.1688], ["C", 0.3333, 0.1667, 0.1688], ["C", 0.5, 0.5, 0.1688], ["C", 0.6667, 0.8333, 0.1688], ["C", 0.5, 1.0, 0.1688], ["C", 0.6667, 0.3333, 0.1688], ["C", 0.8333, 0.6667, 0.1688], ["C", 0.8333, 0.1667, 0.1688], ["Si", 1.0, 0.5, 0.2079], ["Si", 0.1667, 0.8333, 0.2079], ["Si", 0.0, 0.0, 0.2079], ["Si", 0.1667, 0.3333, 0.2079], ["Si", 0.3333, 0.6667, 0.2079], ["Si", 0.3333, 0.1667, 0.2079], ["Si", 0.5, 0.5, 0.2079], ["Si", 0.6667, 0.8333, 0.2079], ["Si", 0.5, 1.0, 0.2079], ["Si", 0.6667, 0.3333, 0.2079], ["Si", 0.8333, 0.6667, 0.2079], ["Si", 0.8333, 0.1667, 0.2079], ["C", 0.1667, 0.6667, 0.2209], ["C", 0.3333, 0.0, 0.2209], ["C", 0.1667, 0.1667, 0.2209], ["C", 0.3333, 0.5, 0.2209], ["C", 0.5, 0.8333, 0.2209], ["C", 0.5, 0.3333, 0.2209], ["C", 0.6667, 0.6667, 0.2209], ["C", 0.8333, 0.0, 0.2209], ["C", 0.6667, 0.1667, 0.2209], ["C", 0.8333, 0.5, 0.2209], ["C", 0.0, 0.8333, 0.2209], ["C", 0.0, 0.3333, 0.2209], ["H", 0.1667, 0.6667, 0.243], ["H", 0.3333, 0.0, 0.243], ["H", 0.1667, 0.1667, 0.243], ["H", 0.3333, 0.5, 0.243], ["H", 0.5, 0.8333, 0.243], ["H", 0.5, 0.3333, 0.243], ["H", 0.6667, 0.6667, 0.243], ["H", 0.8333, 0.0, 0.243], ["H", 0.6667, 0.1667, 0.243], ["H", 0.8333, 0.5, 0.243], ["H", 0.0, 0.8333, 0.243], ["H", 0.0, 0.3333, 0.243], ["N", 0.7269, 0.9106, 0.6537], ["O", 0.3358, 0.6789, 0.9658], ["Nd", 0.4731, 0.6615, 0.75], ["O", 0.5877, 0.0004, 0.7186], ["N", 0.7108, 0.5168, 0.6607], ["O", 0.2808, 0.4929, 0.7197], ["N", 0.2717, 0.0917, 0.7235], ["O", 0.9435, 0.8411, 0.7704], ["O", 0.0332, 0.342, 0.9069], ["Nd", 0.7405, 0.9219, 0.7004], ["Nd", 0.5822, 0.3053, 0.6312], ["Nd", 0.2257, 0.6916, 0.8629], ["N", 0.171, 0.8077, 0.9016], ["O", 0.5095, 0.0293, 0.9661], ["Nd", 0.2393, 0.6392, 0.687], ["Nd", 0.0056, 0.7385, 0.81], ["N", 0.8587, 0.6342, 0.6008], ["O", 0.7854, 0.7365, 0.8901], ["Nd", 0.1777, 0.2171, 0.6972], ["O", 0.9786, 0.0007, 0.7064], ["O", 0.0614, 0.0632, 0.9047], ["Nd", 0.4902, 0.8634, 0.9343], ["Nd", 0.7211, 0.5126, 0.8673], ["O", 0.9567, 0.5869, 0.8496], ["Nd", 0.6195, 0.3078, 0.9534], ["N", 0.2354, 0.858, 0.8318], ["O", 0.0925, 0.1803, 0.6509], ["Nd", 0.6578, 0.6604, 0.934], ["O", 0.873, 0.8445, 0.8326], ["Nd", 0.4443, 0.1804, 0.8341], ["O", 0.3368, 0.8715, 0.6663], ["O", 0.482, 0.4926, 0.9641], ["N", 0.3414, 0.1959, 0.6041], ["Nd", 0.8517, 0.9717, 0.7942], ["N", 0.3862, 0.2532, 0.6653], ["O", 0.6655, 0.8436, 0.6001], ["Nd", 0.7925, 0.2444, 0.8894], ["O", 0.3149, 0.6527, 0.6027], ["O", 0.3005, 0.6437, 0.7811], ["O", 0.0313, 0.4975, 0.9661], ["O", 0.2151, 0.1253, 0.8506], ["O", 0.6702, 0.6946, 0.7214], ["Nd", 0.7017, 0.1579, 0.7555], ["N", 0.6231, 0.3543, 0.7265], ["O", 0.6384, 0.9075, 0.7743], ["N", 0.9132, 0.5183, 0.7842], ["O", 0.5196, 0.5103, 0.6025], ["Nd", 0.112, 0.2478, 0.8686], ["Nd", 0.4589, 0.0909, 0.6932], ["Nd", 0.4021, 0.5358, 0.8198], ["Nd", 0.9051, 0.089, 0.9399], ["O", 0.1164, 0.3273, 0.5981], ["O", 0.4087, 0.5985, 0.6599], ["Nd", 0.1909, 0.0287, 0.6322], ["Nd", 0.9086, 0.3623, 0.8215], ["Nd", 0.8303, 0.4045, 0.6893], ["Nd", 0.302, 0.4001, 0.6289], ["Nd", 0.0605, 0.8985, 0.8711], ["Nd", 0.7241, 0.6954, 0.6289], ["Nd", 0.9829, 0.6168, 0.9342], ["Nd", 0.4231, 0.8717, 0.8023], ["N", 0.3694, 0.1887, 0.9626], ["N", 0.516, 0.5067, 0.7754], ["O", 0.6944, 0.2843, 0.8499], ["N", 0.6783, 0.8541, 0.9599], ["O", 0.9946, 0.9946, 0.6018], ["O", 0.1496, 0.8155, 0.9657], ["Nd", 0.0668, 0.4858, 0.7534], ["N", 0.503, 0.1354, 0.7886], ["N", 0.8385, 0.3383, 0.5881], ["O", 0.0732, 0.6504, 0.7202], ["O", 0.9041, 0.2089, 0.7858], ["O", 0.5011, 0.4187, 0.8443], ["O", 0.5278, 0.0268, 0.6009], ["Nd", 0.7077, 0.876, 0.8652], ["O", 0.1288, 0.2881, 0.9667], ["N", 0.8097, 0.613, 0.9629], ["O", 0.4422, 0.6473, 0.9128], ["Nd", 0.2419, 0.4784, 0.9388], ["O", 0.6957, 0.0119, 0.9052], ["Nd", 0.5401, 0.485, 0.6908], ["Nd", 0.8829, 0.1016, 0.6266], ["Nd", 0.0405, 0.5935, 0.6174], ["O", 0.162, 0.4492, 0.8402], ["O", 0.8795, 0.1368, 0.853], ["Nd", 0.743, 0.5667, 0.7568], ["O", 0.8118, 0.2007, 0.9668], ["O", 0.0102, 0.9883, 0.9657], ["O", 0.0453, 0.5085, 0.6602], ["O", 0.1728, 0.8375, 0.6021], ["O", 0.8996, 0.3051, 0.7251], ["N", 0.7216, 0.4018, 0.9109], ["Nd", 0.0658, 0.8751, 0.7288], ["Nd", 0.49, 0.8444, 0.6329], ["N", 0.4905, 0.7664, 0.8392], ["Nd", 0.1959, 0.0053, 0.9375], ["Nd", 0.4259, 0.2526, 0.7584], ["O", 0.6699, 0.2102, 0.663]]}, "definitions": "The barrier for holes is the channel's valence edge less the insulator's, and that for electrons is the insulator's conduction edge less the channel's. By our own rule, the glass's valence edge passes over one filled level for every 20 anions, which in oxides usually puts it 0.2 to 0.7 eV under the highest, and with nitrogen can put it further. Its conduction edge passes over up to as many empty levels that are spread over fewer than ten atoms.", "run_times": ["r²SCAN and HSE06 on the channel's crystal in our DFT code (8 atoms): 8 s on 16 vCPUs (Intel Xeon).", "melt, quench and vibrations of the glass with PET-MAD, 6 runs (92 atoms): 1,351 to 1,465 s each on 4 vCPUs (AMD EPYC).", "r²SCAN relaxation of the glass in our DFT code, 6 runs (92 atoms): 174 to 1,582 s each on 16 vCPUs (AMD EPYC, Intel Xeon).", "levels of the glass in our DFT code, once with HSE06 and twice with dielectric-dependent PBE0, 6 runs (92 atoms): 245 to 805 s each on 16 vCPUs (AMD EPYC, Intel Xeon).", "melt and quench of the insulator on the channel with PET-MAD, 10 runs (266 atoms): 757 to 1,638 s each on 16 vCPUs (AMD EPYC, Intel Xeon).", "r²SCAN relaxation of the stack in our DFT code, 10 runs (362 atoms): 244 to 1,199 s each on 16 vCPUs (AMD EPYC, Intel Xeon)."]}